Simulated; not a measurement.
{"formula": "Y5Ga2Sb", "space_group": "I4/mcm", "property": "plasma frequency and Fermi velocity", "method": {"name": "r²SCAN", "program": "The DFT code and BoltzTraP2 26.3.1", "known_error": "In our tests on 28 metals, its plasma frequencies missed the measured ones by 13% in the median and were mostly too high, most of all in the magnets Fe and FeSn, at 1.7 and 2.6 times the measured."}, "notes": ["BoltzTraP2 interpolated the bands from 330 irreducible k-points. The sums over the Fermi surface are at 300 K, without spin–orbit coupling. The plasma frequency is Drude's, unscreened. All electrons are taken to have one mean free path λ, which isn't calculated. Correlations that make electrons heavier are left out."], "values": {"plasma_frequency_eV": 2.16, "rms_fermi_velocity_1e5_m_per_s": 2.54, "resistivity_times_mean_free_path_1e-16_ohm_m2": 28.8, "lowest_plasma_frequency_eV": 1.96, "highest_plasma_frequency_eV": 2.51, "resistivity_times_mean_free_path_along_best_axis_1e-16_ohm_m2": 21.2, "resistivity_times_mean_free_path_along_worst_axis_1e-16_ohm_m2": 35.2}, "structure": {"cell": {"a": 8.081, "c": 12.99}, "sites": [["Y", "4c", 0, 0, 0], ["Y", "16l", 0.155, 0.655, 0.1422], ["Ga", "8h", 0.353, 0.853, 0], ["Sb", "4a", 0, 0, 0.25]], "relaxed_in": "r²SCAN", "starting_structure": "a calculated one from the Alexandria database"}, "ground_state": {"method": "r²SCAN", "program": "dft", "energy_above_hull_meV_per_atom": 11, "magnetic_order": "none"}, "notes_on_the_results": {"notes": ["The plasma frequency is 1.96 eV in the ab plane and 2.51 along c, with a root mean square of 2.16. On their own k-mesh, these sums have 0.74 states per eV and atom at the Fermi level.", "The resistivity times λ is 35.2 × 10⁻¹⁶ Ω m² in the ab plane and 21.2 along c, with a harmonic mean of 28.8."]}, "run_times": {"this_property": ["r²SCAN single point with band energies, 7 runs (16 atoms, 5×5×5 k-mesh): from 12 s (bands at 27 k-points) to 36 s (bands at 320 k-points) on 16 vCPUs (AMD EPYC), summing to 3.0 min.", "BoltzTraP2, band interpolation and Boltzmann transport, 4 runs (16 atoms, 8 bands): from 2 s (27 irreducible k-points) to 3 s (330 irreducible k-points) on 4 vCPUs (Intel Xeon), summing to 9 s.", "Together these used 48 vCPU-minutes."]}}